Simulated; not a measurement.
{"formula": "ZnSe", "space_group": "P6_3mc", "property": "electric field gradients and quadrupole couplings", "method": {"name": "r²SCAN", "program": "dft", "known_error": "In our tests on 74 crystals, 83 quadrupole couplings of various elements lay typically 10% from the measured ones, and within 25% four times in five, though small ones can be far off."}, "notes": ["The gradients are for atoms at rest. Vzz is the tensor's principal value of largest size. A coupling is the size of eQVzz/h, for the isotope's tabulated quadrupole moment Q (Stone, IAEA, INDC(NDS)-0833, 2021). A site's number counts its element's sites in the structure's order.", "The remaining notes are on the crystal's structure and ground state.", "A crystal with this formula and space group has been made, but this one began from another, predicted structure, and needn't have the same arrangement of atoms.", "The gap in r²SCAN is typically 20 to 30% too narrow, by our tests."], "values": {"sites": {"Zn1": {"Vzz_1e21_V_per_m2": 0.027, "asymmetry": 0.0, "Vzz_axis": "along c (towards a neighbouring Se)", "isotope": "67Zn", "quadrupole_coupling_size_MHz": 0.079, "highest_NQR_line_MHz": 0.024}, "Zn2": {"Vzz_1e21_V_per_m2": 0.033, "asymmetry": 0.0, "Vzz_axis": "along c (towards a neighbouring Se)", "isotope": "67Zn", "quadrupole_coupling_size_MHz": 0.098, "highest_NQR_line_MHz": 0.029}, "Zn3": {"Vzz_1e21_V_per_m2": -0.051, "asymmetry": 0.0, "Vzz_axis": "along c (towards a neighbouring Se)", "isotope": "67Zn", "quadrupole_coupling_size_MHz": 0.151, "highest_NQR_line_MHz": 0.045}, "Zn4": {"Vzz_1e21_V_per_m2": 0.0}, "Zn5": {"Vzz_1e21_V_per_m2": 0.0}, "Se1": {"Vzz_1e21_V_per_m2": 0.193, "asymmetry": 0.0}, "Se2": {"Vzz_1e21_V_per_m2": 0.022, "asymmetry": 0.0}, "Se3": {"Vzz_1e21_V_per_m2": 0.44, "asymmetry": 0.0}, "Se4": {"Vzz_1e21_V_per_m2": 0.008, "asymmetry": 0.0}, "Se5": {"Vzz_1e21_V_per_m2": 0.006, "asymmetry": 0.0}}}, "structure": {"cell": {"a": 4.005, "c": 32.732}, "sites": [["Zn", "2a", 0, 0, 0], ["Zn", "2a", 0, 0, 0.2003], ["Zn", "2b", "1/3", "2/3", 0.1001], ["Zn", "2b", "1/3", "2/3", 0.4001], ["Zn", "2b", "1/3", "2/3", 0.8002], ["Se", "2a", 0, 0, 0.075], ["Se", "2a", 0, 0, 0.2752], ["Se", "2b", "1/3", "2/3", 0.1752], ["Se", "2b", "1/3", "2/3", 0.475], ["Se", "2b", "1/3", "2/3", 0.8751]], "relaxed_in": "r²SCAN", "starting_structure": "a guess, made by putting other elements into another crystal's structure, and relaxing or resizing it with learned potentials"}, "ground_state": {"method": "r²SCAN", "program": "dft", "energy_above_hull_meV_per_atom": 0, "magnetic_order": "none"}, "notes_on_the_results": {"notes": ["At Zn4 and Zn5, Vzz is under 0.005 in size, and is counted as zero."]}, "run_times": {"this_property": ["r²SCAN single point with electric field gradients (20 atoms, 162 k-points): 55 s on 4 vCPUs (AMD EPYC)."]}}